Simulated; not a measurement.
{"material": "amorphous Nb₇₈Ga₁₅Si₇ oxide", "nominal_atomic_percent": {"Ga": 4.52, "Nb": 23.53, "O": 69.83, "Si": 2.11}, "how_its_cells_were_made": "The learned potential PET-MAD-S 1.6 cooled 6 melts of about 100 atoms (starting temperature 3500 to 3800 K) at 76 to 83 K/ps, with its pressure corrected to DFT's, to 45% of their starting temperature, and then to 300 K in a few ps. VASP, in r²SCAN+rVV10 without spin, then relaxed each glass's atoms and volume at 0 K. Springs kept the hot anions from pairing. So fast a quench leaves more disorder than a real glass has, and the composition may really crystallise or unmix.", "cell": "Number 4 of 6. One cell's values scatter about the glass's.", "atoms_in_the_cell": {"Ga": 4, "Nb": 24, "O": 70, "Si": 2}, "structure": {"method": "A learned potential's quench, last relaxed in r²SCAN+rVV10 by our DFT code.", "cubic_cell_side_angstrom": 11.284, "positions_angstrom": {"Ga": [[10.32, 3.42, 4.68], [3.87, 0.29, 4.56], [3.32, 2.44, 10.66], [8.62, 5.66, 3.94]], "Nb": [[4.05, 3.96, 7.1], [9.37, 8.39, 4.39], [5.15, 9.12, 8.45], [7.9, 0.25, 7.96], [1.43, 1.54, 6.14], [0.98, 4.19, 2.45], [8.01, 7.85, 7.27], [1.94, 1.21, 2.22], [5.52, 6.54, 4.66], [1.5, 9.36, 7.52], [9.11, 7.18, 0.82], [10.97, 6.52, 9.07], [7.07, 3.31, 2.91], [3.31, 5.98, 10.2], [9.41, 3.89, 0.18], [10.2, 3.22, 7.89], [0.91, 8.84, 2.23], [4.64, 0.93, 8.03], [2.93, 9.53, 10.62], [5.26, 0.41, 1.26], [8.66, 0.87, 1.28], [7.43, 0.5, 4.36], [7.99, 9.83, 10.56], [3.86, 4.91, 1.84]], "O": [[0.52, 2.34, 7.82], [3.91, 8.03, 9.95], [4.41, 6.18, 0.53], [2.03, 5.65, 1.89], [10.17, 6.03, 10.67], [3.09, 4.23, 11.05], [7.06, 0.15, 0.3], [3.55, 0.64, 6.51], [9.16, 8.95, 6.15], [1.21, 10.71, 2.16], [9.32, 10.51, 0.78], [9.12, 6.71, 8.12], [6.05, 7.62, 3.17], [6.67, 1.31, 2.46], [1.93, 8.59, 0.61], [3.16, 9.96, 4.32], [4.26, 5.69, 3.43], [9.75, 6.64, 5.0], [2.04, 7.89, 3.36], [8.13, 0.05, 6.01], [11.0, 4.34, 1.05], [1.56, 6.47, 9.89], [7.85, 9.54, 3.62], [5.26, 2.64, 6.94], [2.09, 1.54, 0.4], [0.4, 4.56, 4.14], [9.02, 0.79, 3.11], [1.62, 10.03, 9.42], [11.14, 1.9, 5.28], [9.63, 3.96, 6.3], [4.86, 5.19, 6.0], [8.75, 7.16, 2.82], [7.28, 2.39, 4.6], [3.97, 5.23, 8.66], [9.11, 3.96, 3.39], [3.94, 0.91, 2.65], [4.88, 1.8, 0.08], [0.19, 8.17, 8.17], [3.55, 2.32, 8.84], [9.09, 1.68, 7.74], [0.45, 2.24, 2.59], [11.28, 5.0, 8.19], [5.82, 10.5, 7.37], [3.79, 10.63, 0.53], [6.86, 5.07, 3.9], [8.05, 9.48, 8.34], [6.19, 9.45, 10.09], [7.55, 8.5, 1.08], [2.73, 3.3, 2.38], [2.52, 3.24, 6.33], [7.15, 7.19, 5.61], [8.33, 5.46, 0.87], [4.1, 10.87, 9.26], [4.1, 7.68, 5.19], [9.34, 3.7, 9.6], [9.91, 2.01, 0.38], [6.48, 1.22, 8.66], [5.68, 0.13, 4.72], [10.88, 9.16, 3.71], [10.84, 7.76, 1.42], [5.74, 10.02, 2.17], [6.16, 7.63, 7.96], [9.08, 8.26, 10.48], [1.62, 8.4, 5.86], [7.9, 3.01, 1.18], [3.38, 8.98, 7.63], [8.77, 0.02, 9.66], [1.02, 11.04, 6.81], [5.42, 3.73, 2.15], [2.21, 1.24, 4.39]], "Si": [[2.78, 8.49, 4.72], [6.79, 8.88, 2.5]]}}, "density": {"method": "The volume that VASP's r²SCAN+rVV10 gave after the learned potential's quench.", "known_error": "It was 4% from the measured density (root mean square) in 45 oxide glasses and dense films.", "g_per_cm3": 4.26}, "thermal_conductivity": {"method": "Calculated by the harmonic theory of Allen and Feldman, in r²SCAN+rVV10 without spin, by our plane-wave PAW DFT code. That relaxed the cell's atoms again at its volume, to 0.003 eV/Å, and found its force constants by perturbation theory, at 500 eV and Γ. They were interpolated to 4×4×4 wavevectors, with the long-ranged forces of the Born charges. A mode's diffusivity sums its couplings to the others by the heat flux, and we gave that sum's delta function a Gaussian's standard deviation of 1.1 meV, which is four spacings of the lower half of the modes. The modes have Bose–Einstein statistics, and the structure is frozen at every temperature. Anharmonicity, the long free paths of sound waves, any electrons' heat and a film's interfaces are left out.", "known_error": "It usually reads low, and it failed its check on films. For about 55 bulk oxide glasses at room temperature, it gave a median 0.8 of the measured value, and 0.65 to 1.1 for eight in ten. About a quarter of those were measured as diffusivities, which we multiplied by our own heat capacities. For 19 oxide and nitride films the median was 0.8 too, but that range was 0.5 to 1.6, and it predicted the changes between one laboratory's films no better than assuming none. In–Zn and In–Ga–Zn oxides read 0.45 to 0.75, and no oxide of Hf or Zr could be checked. Other temperatures are nearly unchecked, and the cold values can be much lower still, as Si₃N₄'s was at 100 K.", "at_300_k_w_per_m_k": 0.759, "along_x_y_and_z_at_300_k_w_per_m_k": [0.699, 0.789, 0.788], "by_temperature_w_per_m_k": {"100 K": 0.408, "150 K": 0.547, "200 K": 0.642, "250 K": 0.71, "300 K": 0.759, "400 K": 0.822, "500 K": 0.859, "600 K": 0.881}}, "dielectric_response": {"method": "Perturbation theory in r²SCAN+rVV10 by our DFT code, on a shifted 2×2×2 mesh, with the ions' part from the harmonic modes at Γ. One soft mode can dominate that part in a cell.", "known_error": "These weren't themselves checked against measurements. In 356 oxide cells both constants were a median 2% above those of a method in VASP, whose static constant erred by about 25% against measured oxides. That one was 1.6 to 1.8 times too high for five of nine films with much La or Zr, and only 0.4 to 0.6 of the four highest measured constants, those of Nb₂O₅, SrTa₂O₆, LaLuO₃ and a bismuth borate.", "electronic_dielectric_constant": 4.3, "static_dielectric_constant": 22.2, "mean_born_charges_e": {"Ga": 3.26, "Nb": 6.22, "O": -2.43, "Si": 4.03}}, "run_times": ["r²SCAN+rVV10 relaxation, perturbation theory with a field and Allen–Feldman sums in our DFT code (100 atoms): 670 s on 16 vCPUs (AMD EPYC)."]}